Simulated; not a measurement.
{"material": "amorphous Ge₄₀As₁₃S₃₁Te₁₆", "nominal_atomic_percent": {"As": 13.0, "Ge": 40.0, "S": 31.0, "Te": 16.0}, "how_its_cells_were_made": "A learned potential (a NEP) cooled 6 melts of about 100 atoms (starting temperature 1200 K) at 0.7 K/ps, under 0.3 GPa, and another, PET-MAD, annealed them. VASP, in r²SCAN+rVV10 without spin, then relaxed each glass's atoms and volume at 0 K. The melts were cooled under a load, which was chosen to bring six trial glasses near their measured densities. So fast a quench leaves more disorder than a real glass has, and the composition may really crystallise or unmix.", "cell": "Number 4 of 6. One cell's values scatter about the glass's.", "atoms_in_the_cell": {"As": 14, "Ge": 41, "S": 32, "Te": 16}, "structure": {"method": "A learned potential's quench, last relaxed in r²SCAN+rVV10 by our DFT code.", "cubic_cell_side_angstrom": 14.007, "positions_angstrom": {"As": [[10.57, 8.89, 12.89], [10.57, 9.91, 9.01], [10.17, 12.98, 11.7], [12.34, 13.75, 5.09], [12.75, 10.87, 9.68], [4.64, 6.58, 8.61], [10.0, 6.78, 11.77], [0.55, 11.56, 0.36], [10.73, 2.02, 7.62], [9.45, 2.51, 5.54], [4.42, 8.13, 3.9], [4.48, 5.81, 4.73], [2.01, 2.48, 4.3], [10.65, 1.07, 3.93]], "Ge": [[11.06, 7.59, 9.69], [13.43, 0.51, 10.11], [3.05, 4.45, 3.2], [8.46, 6.21, 8.29], [2.91, 12.29, 0.53], [6.22, 3.57, 7.95], [12.81, 2.47, 11.44], [9.72, 13.52, 1.87], [3.25, 12.21, 7.73], [9.59, 8.87, 1.3], [7.33, 1.02, 5.75], [12.42, 9.85, 5.53], [2.27, 7.95, 2.73], [4.02, 9.09, 0.01], [4.88, 3.57, 13.03], [3.26, 5.66, 12.95], [0.15, 3.53, 5.49], [7.89, 13.1, 10.5], [0.73, 9.81, 2.06], [7.3, 13.94, 8.05], [1.01, 8.27, 4.91], [7.15, 11.05, 4.71], [3.86, 13.33, 4.14], [6.47, 12.09, 13.6], [9.86, 5.92, 3.52], [12.23, 2.72, 2.93], [6.33, 7.44, 2.53], [10.26, 9.52, 3.84], [6.84, 5.08, 1.84], [6.12, 9.23, 7.26], [11.57, 13.0, 9.73], [9.85, 10.6, 11.28], [12.95, 1.64, 6.52], [7.51, 7.06, 11.25], [2.89, 7.92, 9.98], [1.71, 1.05, 12.4], [3.08, 6.36, 6.72], [12.93, 8.4, 13.46], [13.78, 5.85, 11.16], [4.07, 13.67, 10.66], [10.66, 1.83, 0.12]], "S": [[7.26, 11.27, 7.03], [4.22, 11.25, 12.94], [0.48, 10.49, 4.24], [0.6, 13.29, 11.62], [2.48, 8.54, 6.56], [1.9, 5.17, 11.16], [9.8, 6.66, 1.27], [0.22, 2.57, 13.17], [8.64, 1.29, 0.78], [8.2, 5.06, 10.14], [7.56, 2.13, 8.97], [11.82, 0.06, 0.75], [13.11, 6.17, 13.26], [3.93, 11.59, 5.61], [12.69, 4.25, 10.09], [12.86, 8.6, 1.69], [4.2, 7.62, 12.12], [13.34, 7.65, 9.93], [3.01, 1.82, 10.82], [10.63, 2.35, 11.97], [7.33, 5.14, 6.73], [13.06, 7.62, 5.66], [9.48, 11.47, 4.46], [3.03, 0.49, 0.16], [7.83, 8.3, 8.8], [4.64, 4.42, 9.31], [11.47, 3.68, 1.07], [10.65, 6.35, 7.83], [8.29, 4.2, 3.21], [3.83, 11.62, 2.4], [12.69, 4.56, 4.13], [4.93, 13.84, 8.45]], "Te": [[10.42, 13.41, 7.34], [1.12, 4.88, 7.48], [0.92, 1.15, 8.16], [7.21, 10.54, 11.33], [6.8, 8.87, 0.45], [1.01, 9.69, 12.57], [5.15, 2.48, 5.85], [8.07, 7.82, 4.48], [6.28, 0.46, 12.14], [4.95, 3.19, 1.81], [7.28, 4.78, 13.3], [6.69, 13.62, 3.65], [4.45, 10.13, 9.27], [1.6, 5.78, 1.4], [0.45, 1.38, 2.55], [13.89, 11.27, 7.4]]}}, "density": {"method": "The volume that VASP's r²SCAN+rVV10 gave after the learned potential's quench.", "known_error": "It was about 4% under the measured density in 32 chalcogenide glasses and films.", "g_per_cm3": 4.29}, "thermal_conductivity": {"method": "Calculated by the harmonic theory of Allen and Feldman, in r²SCAN+rVV10 without spin, by our plane-wave PAW DFT code. That relaxed the cell's atoms again at its volume, to 0.003 eV/Å, and found its force constants by perturbation theory, at 300 eV and Γ. They were interpolated to 4×4×4 wavevectors. The long-ranged forces of the Born charges are left out in this cell, where the filled and empty levels at that k-point, which may be a defect's, lie within 0.5 eV, and the levels there are smeared by 0.05 eV. A mode's diffusivity sums its couplings to the others by the heat flux, and we gave that sum's delta function a Gaussian's standard deviation of 0.47 meV, which is four spacings of the lower half of the modes. The modes have Bose–Einstein statistics, and the structure is frozen at every temperature. Anharmonicity, the long free paths of sound waves, any electrons' heat and a film's interfaces are left out.", "known_error": "It usually reads low, and it failed its check on changes. For about 35 chalcogenide glasses and films at room temperature, it gave a median of about 0.75 of the measured value, and 0.6 to 1.15 for eight in ten. Most bulk selenides read about 0.7, as did Ge₂Sb₂Te₅, the best-measured film, while one laboratory's films and two Te-rich glasses mostly read high. It followed the changes among bulk Ge–Ga–Se glasses, but among like tellurides it did worse than assuming none. Other temperatures are unchecked, and many such glasses soften or crystallise below 600 K.", "at_300_k_w_per_m_k": 0.171, "along_x_y_and_z_at_300_k_w_per_m_k": [0.178, 0.157, 0.178], "by_temperature_w_per_m_k": {"100 K": 0.152, "150 K": 0.163, "200 K": 0.168, "250 K": 0.17, "300 K": 0.171, "400 K": 0.173, "500 K": 0.174, "600 K": 0.174}}, "run_times": ["r²SCAN+rVV10 relaxation, perturbation theory and Allen–Feldman sums in our DFT code (103 atoms): 711 s on 16 vCPUs (AMD EPYC)."]}